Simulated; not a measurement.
{"formula": "HfO2", "space_group": "Fm-3m", "property": "Raman spectrum", "method": {"name": "harmonic modes at Γ, from force constants, Born charges and Raman tensors by perturbation theory in r²SCAN, with Placzek's formula for a powder's areas at 532 nm and 300 K, off resonance", "program": "The DFT code, with our own scripts for the modes, their symmetries and their areas", "known_error": "In our tests on 40 insulators, half of 110 measured Raman lines were met within 1.4%, and nine in ten within 7%; the line of largest area was the one that is measured strongest in 8 of 10 crystals (whose spectra we took from memory), and no efficiency was set against a measured one."}, "notes": ["The values leave out spin–orbit coupling.", "The remaining notes are on the crystal's structure and ground state.", "The gap in r²SCAN is typically 20 to 30% too narrow, by our tests."], "caution": "Some of these results are doubtful; see the notes after them.", "values": {"lines_allowed_by_symmetry": 1, "strongest_line_cm-1": 593, "strongest_line_percent_of_area": 100, "strongest_line_efficiency_1e-9_per_cm_per_sr": 150, "total_efficiency_1e-9_per_cm_per_sr": 150, "lines": [{"frequency_cm-1": 593, "symmetry": "T2g", "area_percent_of_strongest": 100, "kinetic_energy_and_motion": "O 100%"}], "optical_modes_by_where_symmetry_allows_them": {"Raman": "T2g", "infrared": "T1u"}, "mean_electronic_permittivity": 4.91}, "measured": ["Measured on HfO2 (phase not stated): electronic permittivity 4 (refractive index squared).", "Measured on HfO2 (phase not stated): electronic permittivity 4 (from refractive index squared)."], "structure": {"cell": {"a": 5.058}, "sites": [["Hf", "4a", 0, 0, 0], ["O", "8c", 0.25, 0.25, 0.25]], "relaxed_in": "r²SCAN", "starting_structure": "a calculated one from the Materials Project"}, "ground_state": {"method": "r²SCAN", "program": "dft", "energy_above_hull_meV_per_atom": 81, "magnetic_order": "none"}, "notes_on_the_results": {"notes": ["Its harmonic spectrum, by frozen waves, has a mode of 230i cm⁻¹ at X, so the crystal may distort at 0 K, and all of this is for the undistorted structure.", "The remaining notes are on the crystal's structure and ground state.", "The crystal lies 81 meV per atom above another structure of this formula, a measured one (COD 1528988) in space group P2_1/c."]}, "run_times": {"this_property": ["r²SCAN DFPT Γ-point phonons, permittivity and Born charges with their ground state (3 atoms, 7×7×7 k-mesh, further k-points of its own for the field's response): 9 s on 4 vCPUs (AMD EPYC).", "r²SCAN DFPT Raman tensors and χ⁽²⁾ with their ground state (3 atoms, 5×5×5 k-mesh, 6×6×6 k-mesh for the density and further k-points of its own for the field's response): 8 s on 16 vCPUs (AMD EPYC).", "Together these used 2.7 vCPU-minutes."]}}